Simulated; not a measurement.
{"formula": "CuFe5O8", "space_group": "F-43m", "property": "effective masses", "method": {"name": "r²SCAN+U without spin–orbit coupling or phonons, as the bare bands' conductivity masses, averaged over each edge's carriers at 300 K", "program": "The DFT code and BoltzTraP2 26.3.1"}, "notes": ["The distance to the next band is the least at one k-point, among the states within 0.1 eV of the edge.", "A density-of-states mass is that of one band with both spins which would hold as many carriers.", "The moments are held in their order, which a real crystal may have lost at 300 K. Another order, even of nearly the same energy, can halve or double a heavy mass.", "These masses can depend strongly on the U, and with the same U two codes differed by a quarter in one of our tests. Real carriers in such a crystal may hop as small polarons, which are left out.", "The remaining notes are on the crystal's structure and ground state.", "r²SCAN binds monovalent Cu in oxides too weakly against divalent Cu and the metal, by about 0.1 eV for each Cu atom in our test against measurement. So it makes Cu₂O unstable against CuO and Cu, though the real one is stable.", "r²SCAN+U can choose the wrong magnetic order, or give one to a crystal that really has none."], "caution": "Some of these results are doubtful; see the notes after them.", "values": {"electron_mass_mₑ": 1.9, "electron_density_of_states_mass_mₑ": 1.7, "effective_density_of_conduction_states_at_300_K_per_cm3": 5.8e+19, "conduction_bottom_at": "Γ", "distance_to_the_next_conduction_band_of_its_spin_eV": 0.0, "distance_to_the_conduction_bottom_of_the_other_spin_eV": 0.52, "hole_mass_mₑ": 3.2, "hole_density_of_states_mass_mₑ": 5.1, "effective_density_of_valence_states_at_300_K_per_cm3": 2.9e+20, "valence_top_at": "Γ", "distance_to_the_next_valence_band_of_its_spin_eV": 0.0, "distance_to_the_valence_top_of_the_other_spin_eV": 0.26}, "structure": {"cell": {"a": 8.433}, "sites": [["Cu", "4a", 0, 0, 0], ["Fe", "4c", 0.25, 0.25, 0.25], ["Fe", "16e", 0.6276, 0.6276, 0.6276], ["O", "16e", 0.3813, 0.3813, 0.3813], ["O", "16e", 0.8644, 0.8644, 0.8644]], "relaxed_in": "r²SCAN+U (U = 2.5 eV on Fe)", "starting_structure": "a calculated one from the Alexandria database"}, "ground_state": {"method": "r²SCAN+U", "program": "dft", "energy_above_hull_meV_per_atom": 56, "magnetic_order": "ferrimagnetic"}, "notes_on_the_results": {"notes": ["Two bands of one spin meet at the conduction bottom.", "Three bands of one spin meet at the valence top.", "The gap of these bands, 0.18 eV, is well under HSE06's, 0.79, but HSE06 can overstate the gaps of such compounds, so either may be the nearer.", "The real crystal may be a metal, without these band edges.", "The remaining notes are on the crystal's structure and ground state.", "Learned potentials relaxed some other structures of this formula and put them higher, and DFT didn't calculate them, so one may still be lower.", "The crystal has moments on Cu, which has no U, and in our tests on such compounds so narrow a gap in r²SCAN+U was typically a seventh of HSE06's."], "on_the_method": {"known_error": "We have no test on magnets or on bands as narrow as its holes', whose masses depend strongly on the functional and the U, and whose real carriers often hop as small polarons."}}, "run_times": {"this_property": ["r²SCAN+U single point with band energies (14 atoms, 7×7×7 k-mesh, bands at 20 k-points, spin-polarised): 27 s on 4 vCPUs (AMD EPYC).", "r²SCAN+U single point with band energies, 4 runs (14 atoms, 7×7×7 k-mesh, spin-polarised): from 13 s (bands at 66 k-points) to 38 s (bands at 320 k-points) on 16 vCPUs (AMD EPYC), summing to 1.7 min.", "BoltzTraP2, band interpolation and Boltzmann transport (14 atoms, 9 bands, 144 irreducible k-points): 9 s on 4 vCPUs (AMD EPYC).", "Together these used 29 vCPU-minutes."]}}